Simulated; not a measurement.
{"formula": "SrLa2Al2O7", "space_group": "I4/mmm", "property": "point defect", "of": {"defect": "Al on La's site"}, "method": {"name": "r²SCAN supercell at one k-point, searched from several starting structures in PBEsol, corrected for its size, and set against HSE06's band edges", "program": "VASP 6.6.1, with our DFT code for the band edges and the permittivity, and pydefect 0.10.1 for the correction", "known_error": "This sort of defect wasn't checked systematically, but donors' levels deeper than 0.1 eV were 0.4 eV from measured ones on average, and anion vacancies' 0.6 eV, and localised holes were up to 0.8 eV too deep; formation energies were 0.5 eV off for Schottky and Frenkel pairs, nearly all in halides, and a like calculation of neutral oxygen vacancies was 0.8 eV off."}, "notes": ["Charges from +2 to −2 were calculated, in a supercell of 108 atoms whose images lie 11.3 Å apart. There, at one mean-value k-point, away from Γ, VASP relaxed 18 defect structures with PBEsol, and then, with r²SCAN, the best at each charge that the defect held. A relaxation stops, often at its first step in the second functional, once it is predicted to gain under 4 meV more in the first or 8 meV in the second, and that gain is counted. One that runs out of steps may have up to 50 meV left. The size correction (after Kumagai and Oba) uses a static permittivity of 20 to 26 by axis.", "O₂ is taken as no richer than at 1000 K and 1 bar, and all else is at 0 K.", "An electron that might trap itself beside it wasn't sought. Only the nearest neighbours are listed, so longer bonds may be left out. HSE06 often makes so wide a gap too narrow, by a few tenths of an eV or, in the widest, by over 2 eV, so levels may lie further from one edge or both than is given, and one just inside the true gap may be missed. The edges' error also passes into the formation energies of charged states, and of those with a shallow or localised carrier.", "The remaining notes are on the crystal's structure and ground state.", "The gap in r²SCAN is typically 20 to 30% too narrow, by our tests."], "caution": "Some of these results are doubtful; see the notes after them.", "structure": {"cell": {"a": 3.751, "c": 20.582}, "sites": [["Sr", "2a", 0, 0, 0], ["La", "4e", 0, 0, 0.1801], ["Al", "4e", 0, 0, 0.4107], ["O", "2b", 0, 0, 0.5], ["O", "4e", 0, 0, 0.2992], ["O", "8g", 0, 0.5, 0.099]], "relaxed_in": "r²SCAN", "starting_structure": "a calculated one from the Materials Project"}, "values": {"host_band_gap_eV": 4.38, "stable_charges": [1, 0], "transition_levels": [{"charges": "+1/0", "above_valence_band_eV": 0.9, "below_conduction_band_eV": 3.48, "kind": "hole localised at the defect"}], "formation_energy_with_fermi_level_at_valence_band_top_eV": {"+1": 1.78, "0": 2.68, "-1": 7.23, "-2": 12.22}, "formation_energy_with_fermi_level_in_mid_gap_eV": 2.68, "growth_for_these_energies": {"favours_the_defect": "most", "chemical_potentials_from_elements_at_0_K_eV": {"Al": -0.28, "La": -1.08}, "in_equilibrium_with": ["the phases into which the crystal would decompose, in its place", "solid LaAlO₃ from the Materials Project", "solid SrLaAlO₄ from our own calculations", "solid Sr₃Al₄O₉ (structure by analogy)"]}, "opposite_growth": {"chemical_potentials_from_elements_at_0_K_eV": {"Al": -0.43, "La": -0.76}, "in_equilibrium_with": ["the phases into which the crystal would decompose, in its place", "solid LaAlO₃ from the Materials Project", "solid La₂O₃ from the Materials Project"], "adds_to_formation_energy_eV": 0.47}, "unpaired_electrons": {"+1": 1, "0": 0}, "capture_of_a_carrier": {"charge_before": 1, "captures": "electron", "zero_phonon_line_eV": 3.48, "relaxation_energy_eV": 1.21, "mean_phonon_energy_meV": 49, "huang_rhys_factor": 24.7, "classical_barrier_to_nonradiative_capture_eV": 1.07, "emission_peak_if_radiative_eV": 2.27, "emission_width_at_300_K_eV": 0.67}}, "ground_state": {"method": "r²SCAN", "program": "our DFT code", "energy_above_hull_meV_per_atom": 8, "magnetic_order": "none"}, "notes_on_the_results": {"notes": ["Aligned by the mean electrostatic potential, HSE06's valence-band top lies 0.78 eV below r²SCAN's, and its conduction-band bottom 0.28 eV above r²SCAN's, whose gap is 3.31 eV with the supercell's settings. Unless it is said below, a deep level stays put while those edges move, so its depth changes by that edge's shift.", "At the level (+1/0) the hole is localised on a pair of O that were 3.13 Å apart. Its energy is taken from the orbital that it empties, in the distorted cell with that orbital filled, since r²SCAN would spread it out, and moves with the valence-band top from r²SCAN to HSE06. No negative state was found to be stable in the gap (though the crossing (0/−1) lies only 0.18 eV inside the conduction band).", "At a charge of 0, it has 5 O at 1.82 to 1.97 Å, where La had 9 O at 2.45 to 2.69 Å (of which 4 O are now 3.11 Å away), and lies 0.5 Å off the site, and one O atom has moved 1.1 Å towards the defect's site. At a charge of +1 the defect has the localised hole. It is shared by two O, which close from 3.13 to 2.58 Å and hold 60% and 27% of its orbital.", "At a charge of −2 it or the atoms near it can rearrange, but the best such structure that was found misses being stable by 0.79 eV where it comes nearest: it has 4 O at 2.06 Å, where La had 9 O at 2.45 to 2.69 Å (of which 5 O are now 3.15 to 3.44 Å away), and lies 0.6 Å off the site.", "These energies put the crystal 8 meV per atom above its competing phases of other formulas, which is within the functional's error, so it is taken as level with them, which narrows the chemical potentials' range or fixes them.", "At a charge of +1 the defect can capture an electron from the conduction-band bottom, which frees 3.48 eV. The atoms then move, by 3.2 amu^½ Å in mass-weighted distance, and give 1.21 eV to phonons, so the emission peaks at 2.27 eV. Of that relaxation, 0.35 eV is the correction for the cell's size, mostly for the ions' polarisation beyond it. The motion and its forces are only those within the cell. By the forces that set off that motion, the phonons' mean energy is 49 meV, and so the Huang–Rhys factor is 25. That makes the band 0.57 eV wide at half its height in the cold, and 0.67 eV at 300 K. The two states' parabolas cross 1.1 eV up, which is the classical barrier to capture without light. Any error in HSE06's gap passes into these energies. Stiff modes rule the phonons' mean energy, so the Huang–Rhys factor is a lower bound. In our tests in GaN, this method's emission peaks were 0.15 to 0.9 eV too low.", "Much of the conduction-band bottom lies on La, whose 4f levels r²SCAN misplaces, so the defect's levels are less sure than usual. Not every starting structure settled in the search for a distortion that traps a hole at a charge of 0, so a lower state at a charge of +1 may have been missed.", "By this method a hole also traps itself in the perfect crystal, by 0.51 eV, so no more than the rest of its depth binds it to the defect.", "With the Fermi level at the valence-band top, the formation energy is 2.89 eV at a charge of +2. By these runs that charge is never stable, and in a larger cell the defect may not keep it."]}, "run_times": {"this_property": ["Our DFT code, r²SCAN single point (12 atoms, 72 k-points): 7 s on 4 vCPUs (Intel Xeon Platinum 8488C).", "Our DFT code, HSE06 single point with band energies (12 atoms, 49 k-points, bands at 4 k-points): 49 s on 16 vCPUs (AMD EPYC).", "Our DFT code, r²SCAN single point with band energies (12 atoms, 144 k-points, bands at 4 k-points): 8 s on 4 vCPUs (Intel Xeon).", "Our DFT code, r²SCAN DFPT Γ-point phonons, permittivity and Born charges with their ground state (12 atoms, 72 k-points, further k-points of its own for the field's response): 82 s on 4 vCPUs (Intel Xeon Platinum 8124M).", "pydefect, finite-size charge corrections, 23 runs: 2 to 6 s each on 4 vCPUs, summing to 74 s.", "Its runs, timed or not, include those on the perfect crystal, and any on an element, but not those behind its hull of competing phases."]}}